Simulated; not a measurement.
{"formula": "Hf4W2Al3C3", "space_group": "C2/c", "property": "plasma frequency and Fermi velocity", "method": {"name": "r²SCAN", "program": "The DFT code and BoltzTraP2 26.3.1", "known_error": "In our tests on 28 metals, its plasma frequencies missed the measured ones by 13% in the median and were mostly too high, most of all in the magnets Fe and FeSn, at 1.7 and 2.6 times the measured."}, "notes": ["BoltzTraP2 interpolated the bands from 9434 irreducible k-points. The sums over the Fermi surface are at 300 K, without spin–orbit coupling. The plasma frequency is Drude's, unscreened. All electrons are taken to have one mean free path λ, which isn't calculated. Correlations that make electrons heavier are left out."], "structure": {"cell": {"a": 9.469, "b": 5.477, "c": 14.226, "beta": 102.92}, "sites": [["Hf", "8f", 0.1146, 0.0803, 0.0947], ["Hf", "8f", 0.217, 0.086, 0.4053], ["W", "8f", 0.0591, 0.4138, 0.9185], ["Al", "4e", 0, 0.872, 0.25], ["Al", "8f", 0.1446, 0.4398, 0.249], ["C", "4c", 0.25, 0.25, 0], ["C", "8f", 0.0821, 0.2537, 0.5]], "relaxed_in": "r²SCAN", "starting_structure": "a calculated one from the Open Quantum Materials Database"}, "values": {"plasma_frequency_eV": 2.67, "rms_fermi_velocity_1e5_m_per_s": 3.79, "resistivity_times_mean_free_path_1e-16_ohm_m2": 28.4, "lowest_plasma_frequency_eV": 1.89, "highest_plasma_frequency_eV": 3.24, "resistivity_times_mean_free_path_along_best_axis_1e-16_ohm_m2": 20.1, "resistivity_times_mean_free_path_along_worst_axis_1e-16_ohm_m2": 49.2}, "ground_state": {"method": "r²SCAN", "program": "dft", "energy_above_hull_meV_per_atom": 92, "magnetic_order": "none"}, "notes_on_the_results": {"notes": ["The plasma frequency is 3.24 eV at 8° from a, 2.71 along b and 1.89 at 8° from the normal to the ab plane, with a root mean square of 2.67. On their own k-mesh, these sums have 0.29 states per eV and atom at the Fermi level.", "The resistivity times λ is 20.1 × 10⁻¹⁶ Ω m² at 7° from a, 28.1 along b and 49.2 at 7° from the normal to the ab plane, with a harmonic mean of 28.4."]}, "run_times": {"this_property": ["r²SCAN single point with band energies, 23 runs (24 atoms, 147 k-points): from 29 s (bands at 64 k-points) to 5.5 min (bands at 868 k-points) on 16 vCPUs, summing to 45 min.", "BoltzTraP2, band interpolation and Boltzmann transport, 4 runs (24 atoms): from 3 s (7 bands, 468 irreducible k-points) to 7 s (7 bands, 1,214 irreducible k-points) on 4 vCPUs, summing to 21 s.", "BoltzTraP2, band interpolation and Boltzmann transport, 2 runs (24 atoms, 7 bands): 63 s (3,472 irreducible k-points) and 3.6 min (9,434 irreducible k-points) on 32 vCPUs (AMD EPYC).", "Together these used 15 vCPU-hours."]}}